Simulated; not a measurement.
{"formula": "Y3CuAu2Cd2In", "space_group": "Amm2", "property": "plasma frequency and Fermi velocity", "method": {"name": "r²SCAN", "program": "The DFT code and BoltzTraP2 26.3.1", "known_error": "In our tests on 28 metals, its plasma frequencies missed the measured ones by 13% in the median and were mostly too high, most of all in the magnets Fe and FeSn, at 1.7 and 2.6 times the measured."}, "notes": ["BoltzTraP2 interpolated the bands from 190 irreducible k-points. The sums over the Fermi surface are at 300 K, without spin–orbit coupling. The plasma frequency is Drude's, unscreened. All electrons are taken to have one mean free path λ, which isn't calculated. Correlations that make electrons heavier are left out."], "values": {"plasma_frequency_eV": 3.85, "rms_fermi_velocity_1e5_m_per_s": 4.25, "resistivity_times_mean_free_path_1e-16_ohm_m2": 16.4, "lowest_plasma_frequency_eV": 2.91, "highest_plasma_frequency_eV": 5.24, "resistivity_times_mean_free_path_along_best_axis_1e-16_ohm_m2": 8.84, "resistivity_times_mean_free_path_along_worst_axis_1e-16_ohm_m2": 28.8}, "structure": {"cell": {"a": 3.858, "b": 13.318, "c": 7.683}, "sites": [["Y", "2a", 0, 0, 0], ["Y", "4d", 0, 0.206, 0.3909], ["Cu", "2a", 0, 0, 0.5934], ["Au", "4e", 0.5, 0.1662, 0.0951], ["Cd", "4e", 0.5, 0.1228, 0.7174], ["In", "2b", 0.5, 0, 0.351]], "relaxed_in": "r²SCAN", "starting_structure": "a calculated one from the Open Quantum Materials Database"}, "ground_state": {"method": "r²SCAN", "program": "dft", "energy_above_hull_meV_per_atom": 0, "magnetic_order": "none"}, "notes_on_the_results": {"notes": ["The plasma frequency is 5.24 eV along a, 2.94 along b and 2.91 along c, with a root mean square of 3.85. On their own k-mesh, these sums have 0.69 states per eV and atom at the Fermi level.", "The resistivity times λ is 8.84 × 10⁻¹⁶ Ω m² along a, 28.0 along b and 28.8 along c, with a harmonic mean of 16.4."]}, "run_times": {"this_property": ["r²SCAN single point with band energies (9 atoms, 210 k-points, bands at 79 k-points): 61 s on 4 vCPUs (Intel Xeon).", "r²SCAN single point with band energies, 2 runs (9 atoms, 210 k-points): 21 s (bands at 190 k-points) and 45 s (bands at 320 k-points) on 16 vCPUs (Intel Xeon).", "BoltzTraP2, band interpolation and Boltzmann transport, 2 runs (9 atoms, 6 bands): 9 s (190 irreducible k-points) and 10 s (79 irreducible k-points) on 4 vCPUs (AMD EPYC).", "Together these used 23 vCPU-minutes."]}}